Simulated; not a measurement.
{"film": "amorphous In–Ga–Zn oxide (In:Ga:Zn = 4:2:3)", "defect": "one added H", "series": "Added H atoms in amorphous In–Ga–Zn oxide (In:Ga:Zn = 4:2:3), from site to site", "method": "Plane-wave PAW DFT in our DFT code, at the one k-point (¼, ¼, ¼) and at the film's own fixed lattice. r²SCAN found the structures, with the middle of a smooth cutoff at 330 eV in the searches and then at 540 eV. HSE06, DD-PBE0 and HISS are single points at those structures, at 510 eV. DD-PBE0 has 1/ε∞ = 0.267 of exact exchange, by the film's calculated ε∞, and HISS is a double range-separated hybrid. An even number of electrons was relaxed without spin, and then tested for a lower magnetic state in r²SCAN, but in the hybrids only at saddles with a narrow gap. \"HSE06, relaxed\" is no single point, but has each structure converged again in HSE06. At each charge DFT relaxed starting structures about the site, and for a full shell that stayed there a learned potential proposed more. The lowest form at the site was taken, which needn't be the lowest in the cell. Where hops were searched, it then settled, step by step, into any lower minimum that it reaches with its electrons kept, either over less than 0.2 eV or, if that minimum is no hop away, by a way no higher than its lowest hop. Values are for the settled form unless they say otherwise. H was searched throughout one sphere, of radius 3.5 Å about an O, so its forms lie at different places. At +1 it's a hydroxyl. At −1 it was searched as H⁻ on metal, and separately as a hydroxyl beside two electrons that metals trap within 4.2 Å of the H, and a level takes the lower of those in each method unless it says otherwise. That second search mostly began by drawing two metals together as the O between them made way. It had no learned potential, hops or settling, so how fast its form arises is unknown, and charge 0 wasn't started from it. A formation energy has the Fermi level at the conduction edge, counts O from ½O₂ and H from ½H₂ at rest, and has Kumagai and Oba's correction for a charge's images. A level (q/q′) is the Fermi level at which those charges tie. Levels are counted from the same method's conduction edge in the perfect cell, with its atoms at rest, so a negative one is in the gap and a positive one in the band. That edge is at Γ, from a 2×2×2 mesh. Electrons that spread over more than a quarter of the atoms are the band's, and give no value. Atoms' shares and charges, lengths and harmonic wavenumbers are r²SCAN's. A free energy adds the ideal gas and three modes for each atom that comes or goes, and no other change in the film's vibrations or edges. To see whether the glass itself had relaxed, each full shell's form was undone, with any missing O put back in the best of up to 25 holes. A form one hop away wasn't, and may include such a gain. It's the end of one of the lowest few hops, and others may end lower. In, Ga and Zn count as bonded to O within 2.65, 2.35 and 2.5 Å, and to H within 2.45, 2.2 and 2.25. A bond to O is broken or made if it passes that by 0.15 Å on both sides. Coordinates are in Å from the O, the vacant site, the H or the middle of two H.", "film's_making": "The film is modelled by 6 cubic, periodic and stoichiometric cells of 168 atoms, with no surface and no hydrogen of their own. A learned potential cooled each from a melt, at 10 K/ps from 1,900 to 700 K, at no pressure. 2 more of this film's cells were dropped for beginning to crystallise. r²SCAN relaxed the cells to zero pressure, though a cube keeps a shear stress of about 1 GPa, and aged them: it put a vacancy (neutral, and +2) or a proton at each O, or a hydride beside each metal atom, relaxed, undid that and relaxed again, and kept any form that was over 0.04 eV lower with no O–O or metal–metal bond. A wider search can still find lower ones. A sputtered or ALD film isn't made so, and its structure may differ.", "known_errors": "At 34 sites r²SCAN's search was repeated with twice the effort and another seed. Of their 60 forms, 49 kept their energy within 0.05 eV. Seven came out lower, by up to 0.4 eV (about 30% of r²SCAN's gap), and four higher, by up to 0.75. Forms in five compositions were relaxed again in cells eight times as large, in r²SCAN at the lower cutoff and with no new search. Some bare vacancies then gave their electrons to the band, and fell by 0.4 to 1.5 eV (30% of r²SCAN's gap or more), so the small cell can hold forms that a film wouldn't. They were all three neutral ones whose filled level lay within 0.3 eV of the conduction edge, three of 13 from there to 0.7, and seven of nine at +1 within 0.6, but none of 13 deeper forms. With electrons kept at the defect, 39 levels moved by 0.05 eV (root mean square; 4% of that gap), and 81 formation energies by 0.06, but 20 others, in which more than five atoms move over 0.5 Å, by 0.18 (15%). At the same structures, 16 r²SCAN levels differed in VASP by 0.04 eV, and 40 formation energies by 0.07 (root mean squares; 3 and 5% of the gap). From each method's conduction edge, 29 levels lay on average 0.57 eV higher in r²SCAN than in the RPA with G₀W₀'s edge, and 0.40 higher in HSE06 (19 and 14% of G₀W₀'s gap). DD-PBE0's and HISS's differed from the RPA's by 2 and 5% of it (root mean squares), though their gaps are 17% wider. Those tests were made before the hydroxyl was searched at −1. With about twice the starts its energy stayed within 0.05 eV at 17 of 24 sites, fell at six, by up to 0.3 eV (about 25% of r²SCAN's gap), and rose at one, by 0.4. A site then also starts from the whole cell's other minima, which lowered about one in eight, by a median of 0.3 eV and up to 1.2. Others may be missed by as much. In cells eight times as large, 20 forms with two electrons trapped beside one H were relaxed again too. Five of the nine whose filled level lay over r²SCAN's conduction edge or within 0.3 eV of it gave them to the band, but none of 11 deeper ones. With their electrons kept, their levels moved by 0.05 eV (root mean square; 3% of r²SCAN's gap). With the hydroxyl, 13 r²SCAN levels differed in VASP by 0.02 eV (2% of the gap), and 11 lay on average 0.57 eV over the RPA's, HSE06's 0.36 over, DD-PBE0's 0.04 under and HISS's 0.06 over (19, 12, 1 and 2% of G₀W₀'s gap). The correction for images puts its whole charge at the H, which by a model of two point charges lowers its level by about 0.02 eV.", "lab_check": "We found no measured thermodynamic level or formation energy of this defect in an amorphous film, so those and their trends with composition are unchecked. r²SCAN and HSE06 make H a shallow donor in crystalline ZnO, In₂O₃ and β-Ga₂O₃, as H or muonium is observed to be, while DD-PBE0 and HISS put its (+1/−1) level 0.3 eV under β-Ga₂O₃'s conduction edge. In dense amorphous InGaZnO₄ each method makes the lowest H⁺ stabler than the lowest H⁻ up to the conduction edge, in all eight cells, and in HSE06 no neutral atom was stable at any of 58 sites, as measured carriers and muons imply. A hydroxyl beside two trapped electrons, which was searched after that check, is stabler than the cell's lowest H⁺ at the edge in one of them in DD-PBE0 and HISS, and in none in r²SCAN or HSE06. With no bar set, H⁻'s filled level there (at the 50 or so sites where it stood out from the valence band) was on average 27% shallower in HSE06 than a measured state that grows with H but may be OH's, and 3 to 6% deeper in HISS and DD-PBE0. Five of hydrogen's harmonic wavenumbers in crystalline ZnO and In₂O₃ were 5.3% from measured ones in r²SCAN (root mean square, with the stretches' anharmonicity taken out), which just misses our bar of 5%. HSE06's gap of amorphous InGaZnO₄ is 21% under measured ones, and DD-PBE0's and HISS's are 8 to 9% over.", "cell": {"atoms": "In32 Ga16 Zn24 O96", "side_Å": 12.93, "film's_density_g/cm³": 6.04}, "site": "cell 2, site 78, an O that was chosen at random, apart from its cell's others", "cell's_gap_eV": {"r²SCAN": 1.25, "HSE06": 2.36, "DD-PBE0": 3.23, "HISS": 3.31, "HSE06, relaxed": 2.39}, "calculated_static_permittivity_in_the_correction": 13.1, "charges": [{"charge": "+1", "starting_structures": "59, of which 18 went to another place or bonding", "hydrogen_is": "a hydroxyl", "hydrogen": [{"nearest_O_Å": 1.026, "next_O_Å": 1.51, "between_those_O_Å": 2.51, "nearest_O's_metals": "Zn at 2.00 Å (4 O), In at 2.13 Å (6 O), In at 2.22 Å (6 O)", "Bader_charge_e": 0.63}], "from_the_chosen_site_Å": 2.87, "film's_change": {"furthest_move": "O by 0.61 Å", "move_over_0.5_Å": "1 O", "bonds_broken": "1 In–O and 1 Zn–O"}, "atoms_within_3.5_Å_xyz": "H 0.00 0.00 0.00; O -0.76 0.57 0.39; O 0.93 -1.16 -0.28; Zn 0.75 -1.12 1.77; Zn -0.06 1.96 1.65; In -1.69 1.43 -1.33; In -0.13 -1.71 -2.09; In -2.49 -0.70 0.94; O -0.41 0.30 -2.71; O -1.97 -1.87 -0.82; O 0.31 2.48 -1.47; O -0.96 -2.10 1.89; O 0.72 0.56 2.86; In 2.84 -1.16 -1.10; O 1.71 2.74 1.34", "H's_wavenumbers_cm⁻¹": [2514, 1292, 1124], "formation_energy_eV": {"r²SCAN": -1.07, "HSE06": -0.92, "DD-PBE0": -0.55, "HISS": -0.56, "HSE06, relaxed": -0.88}, "of_which_the_images'_correction_in_r²SCAN_eV": 0.09, "to_add_for_a_free_energy_eV": {"for its H, against 0.05 bar of H₂": {"100 °C": 0.42, "250 °C": 0.55}}}, {"charge": "0", "searched_without": "any start from the hydroxyl beside trapped electrons, which with one electron may be a form too, and the lowest", "starting_structures": "2, of which 1 trapped their charge elsewhere in the film and 1 gave electrons to the conduction band", "no_form": "r²SCAN found none here, and the hybrids weren't tried."}, {"charge": "−1", "searched_as": "H⁻ on metal", "starting_structures": "45, of which 7 went to another place or bonding and 15 gave electrons to the conduction band", "hydrogen_is": "H on metal", "hydrogen": [{"nearest_O_Å": 2.306, "its_metals": "Ga at 1.81 Å (4 O), In at 1.84 Å (4 O)", "Bader_charge_e": -0.46}], "from_the_chosen_site_Å": 4.24, "film's_change": {"furthest_move": "Zn by 0.76 Å", "move_over_0.5_Å": "1 Zn and 2 O", "bonds_broken": "1 In–O and 1 Zn–O", "bonds_made": "1 In–O and 1 Zn–O"}, "atoms_within_3.5_Å_xyz": "H 0.00 0.00 0.00; Ga -1.28 -1.18 0.51; In 0.95 1.46 0.58; O -2.22 0.08 -0.63; O 0.19 -2.36 0.36; O 1.90 -0.32 -1.54; Zn 0.30 -0.97 -2.32; O 1.69 -0.19 1.94; O -1.51 -0.39 2.18; In 2.24 -1.60 0.29; O -0.87 2.37 1.15; O 0.58 2.41 -1.26; Ga -2.04 1.94 -0.27; Zn 0.16 -0.37 3.20; O -1.31 -1.89 -2.56", "H's_wavenumbers_cm⁻¹": [1568, 921, 812], "highest_filled_Kohn–Sham_level_with_over_8%_on_H,_where_near_or_over_the_valence_edge_eV": {"r²SCAN": -1.07, "HSE06": -1.93, "DD-PBE0": -2.76, "HISS": -2.71, "HSE06, relaxed": -1.95}, "formation_energy_eV": {"r²SCAN": 1.91, "HSE06": 1.75, "DD-PBE0": 1.38, "HISS": 1.42, "HSE06, relaxed": 1.72}, "of_which_the_images'_correction_in_r²SCAN_eV": 0.1, "to_add_for_a_free_energy_eV": {"for its H, against 0.05 bar of H₂": {"100 °C": 0.32}}}, {"charge": "−1", "searched_as": "a hydroxyl beside two trapped electrons", "starting_structures": "97, of which 68 gave electrons to the conduction band, 3 trapped their charge elsewhere in the film and 8 went to another place or bonding", "hydrogen_is": "a hydroxyl", "hydrogen": [{"nearest_O_Å": 0.973, "next_O_Å": 2.15, "between_those_O_Å": 2.64, "nearest_O's_metals": "Zn at 1.98 Å (5 O), In at 2.23 Å (5 O), In at 2.38 Å (6 O)", "Bader_charge_e": 0.57}], "trapped_electrons": {"of_the_highest_filled_level": "In with 3 O has 26% (and gains 0.80 e), In with 5 O has 10% (and gains 0.21 e)", "closest_of_those_metals": "In–In at 2.84 Å, against 3.58 in the perfect film"}, "from_the_chosen_site_Å": 2.45, "film's_change": {"furthest_move": "In by 1.65 Å", "move_over_0.5_Å": "1 In and 5 O", "bonds_broken": "5 In–O", "bonds_made": "2 In–O"}, "atoms_within_3.5_Å_xyz": "H 0.00 0.00 0.00; O 0.26 -0.54 0.77; O 1.69 0.21 -1.32; Zn -1.34 -1.69 0.95; In 1.84 0.77 1.63; O -0.78 2.44 -0.38; In 1.85 -1.75 -0.52; O -1.89 0.19 -2.05; O -2.61 -0.11 1.09; O -0.04 -2.70 -0.91; In 1.07 2.32 -1.48; In -2.65 1.37 -0.48; In -1.59 -1.87 -2.18; O 0.40 2.14 2.49; O 2.28 2.50 0.33; O 3.12 -0.88 1.03", "H's_wavenumbers_cm⁻¹": [3611, 1003, 598], "trapped_electrons'_Kohn–Sham_level_eV": {"r²SCAN": -0.24, "HSE06": -0.8, "DD-PBE0": -1.57, "HISS": -1.27, "HSE06, relaxed": -0.92}, "formation_energy_eV": {"r²SCAN": 0.89, "HSE06": 0.62, "DD-PBE0": 0.26, "HISS": 0.38, "HSE06, relaxed": 0.58}, "of_which_the_images'_correction_in_r²SCAN_eV": 0.08, "relaxed_at_+1,_in_r²SCAN_at_the_lower_cutoff": {"over_the_form_given_at_+1_eV": 0.4, "film's_furthest_atom_from_its_first_place_Å": 1.53}}], "level_(+1/−1)_from_the_conduction_edge_eV": {"r²SCAN": 0.98, "HSE06": 0.77, "DD-PBE0": 0.41, "HISS": 0.47, "HSE06, relaxed": 0.73}, "that_level_with_each_form_at_−1_eV": {"searched as H⁻ on metal": {"r²SCAN": 1.49, "HSE06": 1.34, "DD-PBE0": 0.97, "HISS": 0.99, "HSE06, relaxed": 1.3}, "searched as a hydroxyl beside two trapped electrons": {"r²SCAN": 0.98, "HSE06": 0.77, "DD-PBE0": 0.41, "HISS": 0.47, "HSE06, relaxed": 0.73}}, "stable_charge_at_the_conduction_edge,_before_any_hop": {"r²SCAN": "+1", "HSE06": "+1", "DD-PBE0": "+1", "HISS": "+1", "HSE06, relaxed": "+1"}, "those_methods_agree_on_it": true, "notes": ["In the first form at −1, it settled outside the places or the bonding that were searched, and the values are for where it went.", "In the second form at −1, in r²SCAN, the highest filled level lies over the conduction edge or within 0.3 eV of it, so in a larger cell the band may take its electrons.", "In the second form at −1, a start whose charge was trapped further off, and so doesn't count as this defect's, lay 0.3 eV lower in the search.", "In the second form at −1, the film doesn't go back once the defect is undone, but in r²SCAN stays 0.32 eV over where it began."], "note_on_the_runs": "A run of rough relaxations has up to four, with the time of all and the steps of the longest.", "run_times": ["rough r²SCAN relaxations of a search, in our DFT code, 33 runs (168 to 169 atoms): 41 to 468 s each on 8 vCPUs (AMD EPYC, Intel Xeon).", "relaxations with a learned potential, and not DFT, 2 runs (169 atoms): 4 to 7 s each on one shared H100.", "r²SCAN relaxation and single point, in our DFT code, 5 runs (168 to 169 atoms): 190 to 444 s each on 8 vCPUs (AMD EPYC, Intel Xeon).", "single points in HSE06, DD-PBE0, HISS, with the search for lower states, in our DFT code, 3 runs (168 to 169 atoms): 38 to 57 s each on one H200.", "HSE06 relaxation and single point, in our DFT code, 3 runs (168 to 169 atoms): 21 to 31 s each on one H200.", "r²SCAN force constants by finite differences, in our DFT code, 3 runs (169 atoms): 233 to 1,103 s each on 8 vCPUs (AMD EPYC, Intel Xeon).", "the molecule H₂ in each method, in our DFT code (2 atoms): 179 s on 8 vCPUs (AMD EPYC).", "rough r²SCAN relaxations of a search, in our DFT code, 27 runs (168 to 169 atoms): 130 to 2,886 s each on 4 vCPUs (AMD EPYC, Intel Xeon).", "single points in HSE06, DD-PBE0, HISS, with the search for lower states, in our DFT code (169 atoms): 64 s on one H100.", "HSE06 relaxation and single point, in our DFT code (169 atoms): 37 s on one H100.", "single points in r²SCAN, HSE06, DD-PBE0, HISS, with the search for lower states, in our DFT code (168 atoms): 125 s on one H200.", "single points in HSE06, with the search for lower states, in our DFT code (168 atoms): 36 s on one H200."]}